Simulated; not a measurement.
{"formula": "Y2SnI2", "space_group": "R-3m", "property": "refractive index and optical absorption", "method": {"name": "r²SCAN+rVV10 by independent particles, moved to HSE06's gap, without excitons, local fields, phonons or spin–orbit coupling", "program": "dft", "known_error": "In our tests on 54 crystals with direct gaps over 1.2 eV, it missed the refractive index measured below the gap by 3% on average, while Abbe numbers were about a quarter too high, and absorption near the edge was often only half the measured."}, "notes": ["Local fields would lower the index and the absorption most for light polarised perpendicular to its layers. In our tests on four layered semiconductors, that index less the one within the layers was 0.2 to 0.6 too high, so a large birefringence may be half the real one, and a small one many times too small or of the wrong sign. If p, d or f levels of I form a band edge, spin–orbit coupling mixes them, which can shrink the spread between polarisations.", "Coordinates of k are in the reciprocal axes of the conventional cell.", "The remaining notes are on the crystal's structure and ground state.", "With spin–orbit coupling a gap in r²SCAN+rVV10 is usually too narrow, so it needn't be nearer the real one than the gap without."], "caution": "Some of these results are doubtful; see the notes after them.", "values": {"refractive_index_at_long_wavelengths": 3.53, "electronic_permittivity": 12.4, "refractive_index_at_589_nm": 2.27, "refractive_index_at_589_nm_by_polarisation": {"across c": 1.53, "along c": 3.38}, "birefringence_at_long_wavelengths": 0.943, "birefringence_at_589_nm": 1.859, "abbe_number": null, "onset_of_direct_absorption_at_1_per_μm_eV": 0.89, "onset_above_band_gap_eV": 0.58, "onset_of_direct_absorption_at_10_per_μm_eV": 0.9, "direct_absorption_at_589_nm_per_μm": 20, "efficiency_of_an_ideal_solar_cell_0.5_μm_thick_by_direct_absorption_percent": 3.9}, "structure": {"cell": {"a": 4.363, "c": 31.852}, "sites": [["Y", "6c", 0, 0, 0.3863], ["Sn", "3a", 0, 0, 0], ["I", "6c", 0, 0, 0.2199]], "relaxed_in": "r²SCAN+rVV10", "starting_structure": "a calculated one, made by putting other elements into a structure from the Materials Project or the Crystallography Open Database and relaxing it with the learned potential PET-OMat"}, "ground_state": {"method": "r²SCAN+rVV10", "program": "dft", "energy_above_hull_meV_per_atom": 0, "magnetic_order": "none"}, "notes_on_the_results": {"notes": ["Every transition is moved up by 0.21 eV, which makes the least direct gap 0.89 eV, as in HSE06. The band gap in HSE06 is 0.31 eV, and without phonons nothing is absorbed between the two.", "The transition across r²SCAN+rVV10's least direct gap, at the zone-boundary point k = (0.5, 0, 0.5), is allowed: its Kane energy 2|p|²/m is 1.50 eV, as a mean over polarisations (2.3 across c and 0.00 along c).", "Some polarisation reaches 1 per μm at 0.89 eV, and at 1.59 eV all of them do, a spread of 0.70 eV. By axis, it is first reached at 0.89 eV across c and 1.59 eV along c.", "Up to 8 eV, the mean ε₂, smoothed by 0.1 eV, has peaks of 14 at 1.0 eV, 5.7 at 2.9 eV, 7.0 at 4.1 eV and 8.9 at 5.9 eV.", "Light of 589 nm lies above the direct gap, so the index there is the real part of a complex one, which we haven't tested and which can change fast with the wavelength. The mean index rises by 0.5631 from 656 to 486 nm, for an Abbe number of 2.3, which doesn't count, since the crystal absorbs at or near those wavelengths.", "Sunlight (AM1.5G) offers 68.8 mA/cm² above the band gap of 0.31 eV, of which a film 500 nm thick on a mirror, with no reflection at its front, absorbs 52.1 by direct transitions. With only the radiative loss of a perfect absorber with that gap, a film's efficiency would be 3.9%.", "Spin–orbit coupling, which is left out, narrows the band gap by 0.16 eV, but hardly changes the least direct one. A solar cell's efficiency could be far from this one.", "The onsets share the error of HSE06's gap. In our tests on 27 semiconductors to which it gave under 1 eV, HSE06 missed the measured gap by 0.2 eV on average.", "The remaining notes are on the crystal's structure and ground state.", "In r²SCAN+rVV10, a gap as narrow as this crystal's is often half the real one, or less.", "Spin–orbit coupling takes the ground state's density of states at the Fermi level from 0.00 to 0.03 per eV per atom."]}, "run_times": {"this_property": ["HSE06 single point with band energies, 2 runs (5 atoms, 100 k-points): 13 s (bands at 6 k-points) and 33 s (bands at 2 k-points) on 16 vCPUs (Intel Xeon).", "r²SCAN+rVV10 single point with independent-particle optics (5 atoms, 242 k-points, 121-point k-mesh for the optics, 76 bands, k·p interpolation between the k-points): 49 s on 4 vCPUs (Intel Xeon).", "r²SCAN+rVV10 single point with independent-particle optics (5 atoms, 242 k-points, 1 k-point for the optics, 20 empty bands): 13 s on 4 vCPUs (AMD EPYC).", "Together these used 16 vCPU-minutes."]}}